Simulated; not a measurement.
{"material": "amorphous Sb₁₁Se₈₉", "family": "infrared chalcogenide glasses", "design": {"base": "Se", "second": "Sb", "second_percent": 11, "third": null, "third_percent": 0, "fourth": null, "fourth_percent": 0}, "nominal_atomic_percent": {"Sb": 11.0, "Se": 89.0}, "method": "One cell of this glass, which learned potentials quenched from the melt and DFT then relaxed. One cell's values scatter about the glass's. The melts were cooled under a load, which was chosen to bring six trial glasses near their measured densities. So fast a quench leaves more disorder than a real glass has, and the composition may really crystallise or unmix. VASP then calculated the cells in r²SCAN+rVV10 at one k-point, without spin. A cell counts as relaxed if no force is over 0.15 eV/Å. A learned potential proposes how the ions follow a strain or a field, and directions in which it slides are pinned. That can leave one cell's modulus a fifth too high. The moduli are Voigt's averages, an upper bound. Neighbours are counted within 0.4 Å of the sum of their covalent radii but not across four-membered rings, and their means are over the atoms. The mean bond length averages each kind of bond's median. The formation energy is from the elements' crystals and molecules, whose runs had their own cutoff and k-meshes, with no correction. The electrons' responses are plain r²SCAN's. The spectrum is of independent electrons on a finer mesh, with the empty bands raised by HSE06's shift. Tauc's line is fitted where α is 100,000 to 400,000 per cm. The index is at 1550 nm, from that spectrum alone. The index leaves out the defects' absorption, below the Tauc gap or under 0.25 eV in r²SCAN. A nearly gapless cell's index can be a fifth from the others'.", "check_against_measurements": {"summary": "Against measurements on chalcogenide films and glasses, this method's mean error, and its root-mean-square error in a change, were: density 3% low and 4% (32 cases, and 1 with no value); Young's modulus 14% low and 20% (32 cases); index 7% high and 11% (18 cases); dielectric constant κ 4% high and 24% (8 cases, and 2 with no value); Tauc gap 22% low and 29% (27 cases). Over amorphous materials of all sorts, they were 1% high and 2% for 50 bond lengths, and 1% high and 13% for 53 coordination numbers. Between like materials the Tauc gap did no better than predicting no change. There were too few cases to judge dielectric constant κ. No formation energy or thermal conductivity was compared.", "properties": {"density": {"bar": "met", "least_change_taken_as_resolved": "10%"}, "Young's modulus": {"bar": "missed, with an error in a change of 20%, against a bar of 13% and 44% for predicting no change", "least_change_taken_as_resolved": "22%"}, "refractive index": {"bar": "missed, with an error in a change of 11%, against a bar of 3.5% and 22% for predicting no change", "least_change_taken_as_resolved": "13%"}, "mean bond length": {"bar": "missed, with an error in a change of 2.7% among films, against a bar of 2% and 22% for predicting no change", "least_change_taken_as_resolved": "4%"}, "mean coordination number": {"bar": "missed, with an error in a change of 13% (15% among films), against a bar of 10% and 69% for predicting no change", "least_change_taken_as_resolved": "17%"}}, "failed": {"Tauc gap, between like materials": "an error in a change of 29%, against a bar of 9% and 24% for predicting no change"}}, "atoms_in_the_cell": {"Sb": 12, "Se": 91}, "density_g_per_cm3": 4.538, "youngs_modulus_gpa": 11.816, "mean_bond_length_angstrom": 2.452, "formation_energy_ev_per_atom": 0.027, "bulk_modulus_gpa": 11.396, "shear_modulus_gpa": 4.451, "failures": [], "structure_from_the_learned_potential": {"cubic_cell_side_angstrom": 14.625, "positions_angstrom": {"Sb": [[5.751, 1.557, 12.109], [0.712, 6.74, 1.999], [5.638, 9.408, 5.561], [9.79, 7.621, 3.958], [2.199, 0.367, 11.603], [5.26, 14.12, 9.208], [13.957, 4.738, 13.546], [11.147, 10.457, 7.226], [11.295, 11.537, 2.621], [10.522, 1.173, 11.536], [10.59, 5.567, 0.961], [1.989, 9.125, 6.503]], "Se": [[3.348, 9.601, 4.368], [7.736, 7.055, 10.351], [9.063, 0.435, 13.638], [5.634, 0.116, 6.684], [9.746, 12.67, 7.094], [3.327, 6.633, 1.67], [7.081, 2.223, 2.994], [0.455, 4.818, 9.148], [0.936, 6.176, 4.552], [8.737, 1.255, 9.643], [5.657, 3.009, 14.252], [8.36, 5.354, 3.532], [11.434, 5.563, 9.125], [5.149, 2.935, 4.169], [10.196, 10.811, 10.248], [14.543, 8.451, 12.823], [2.353, 11.08, 12.293], [6.505, 8.741, 9.302], [9.845, 8.736, 1.119], [9.98, 6.929, 6.643], [13.372, 13.177, 2.806], [8.6, 11.291, 13.421], [11.841, 6.18, 3.209], [14.13, 12.972, 14.442], [12.785, 7.106, 7.825], [10.848, 0.774, 2.542], [4.301, 11.724, 8.924], [12.963, 13.75, 7.401], [1.258, 6.489, 13.023], [10.986, 3.677, 5.3], [10.94, 8.777, 11.2], [3.323, 2.99, 2.713], [1.068, 9.497, 11.096], [4.949, 6.35, 13.229], [11.793, 9.996, 4.66], [8.107, 10.348, 0.872], [11.624, 3.145, 0.268], [0.419, 4.26, 1.326], [8.979, 9.011, 7.211], [1.778, 2.749, 6.212], [13.128, 4.385, 10.43], [11.824, 12.397, 10.865], [4.261, 8.541, 13.24], [0.311, 10.402, 1.228], [1.137, 11.587, 6.653], [7.328, 14.535, 3.117], [14.452, 2.604, 4.984], [12.285, 6.685, 13.955], [9.988, 1.671, 6.091], [13.428, 12.211, 9.185], [6.678, 8.527, 3.345], [4.229, 8.429, 9.92], [12.696, 2.319, 2.167], [0.251, 1.512, 9.317], [13.003, 4.056, 6.323], [1.975, 11.903, 8.849], [0.667, 12.712, 12.298], [7.001, 6.623, 14.371], [6.549, 11.686, 4.668], [2.77, 3.629, 13.312], [10.581, 3.682, 11.855], [6.188, 3.079, 8.372], [0.791, 1.703, 13.396], [8.018, 3.143, 14.394], [1.714, 0.856, 7.648], [4.734, 13.034, 5.387], [14.578, 8.244, 5.169], [0.476, 11.635, 3.222], [0.137, 7.161, 9.123], [7.636, 11.85, 7.687], [6.35, 13.614, 1.181], [7.323, 12.637, 9.898], [3.595, 2.925, 11.237], [12.533, 9.791, 1.147], [10.203, 12.949, 13.819], [2.718, 14.398, 1.155], [4.408, 6.22, 6.988], [3.819, 8.777, 1.009], [11.216, 0.159, 4.734], [13.382, 0.251, 13.279], [6.778, 6.218, 7.021], [4.301, 14.121, 12.859], [8.901, 8.092, 12.13], [3.93, 6.191, 9.287], [6.145, 6.241, 3.396], [4.254, 12.757, 1.778], [7.85, 3.418, 9.997], [2.184, 0.963, 3.09], [12.647, 1.148, 8.446], [7.264, 3.986, 6.473], [8.404, 5.149, 13.149]]}}, "structure_relaxed_by_dft": {"cubic_cell_side_angstrom": 14.681, "positions_angstrom": {"Sb": [[5.905, 1.847, 12.218], [0.464, 6.945, 2.257], [5.682, 9.307, 5.187], [9.776, 7.723, 4.225], [2.294, 0.544, 11.62], [5.419, 14.106, 9.223], [13.853, 4.879, 13.789], [11.115, 10.42, 7.23], [11.311, 11.584, 2.74], [10.274, 0.831, 11.487], [10.526, 6.014, 1.001], [2.238, 9.195, 6.609]], "Se": [[3.27, 9.663, 4.292], [7.695, 6.995, 10.248], [9.148, 0.268, 13.836], [5.662, 14.622, 6.628], [9.746, 12.648, 6.928], [3.005, 6.727, 1.342], [7.108, 2.094, 2.927], [0.591, 4.808, 9.511], [0.858, 6.254, 4.724], [8.308, 0.967, 9.683], [5.7, 3.321, 14.331], [8.447, 5.373, 3.446], [11.618, 5.491, 9.394], [5.111, 2.783, 3.996], [10.293, 10.976, 10.234], [0.47, 8.523, 13.472], [2.439, 11.513, 12.654], [6.254, 8.654, 9.397], [10.04, 9.015, 1.37], [10.076, 6.975, 6.777], [13.231, 13.378, 3.263], [8.897, 11.171, 13.367], [11.818, 6.361, 3.264], [14.056, 13.729, 14.579], [13.034, 7.051, 8.222], [10.647, 0.923, 2.563], [4.41, 11.717, 9.097], [13.14, 13.444, 7.414], [1.387, 6.41, 12.935], [10.979, 3.861, 5.484], [10.893, 8.734, 10.771], [3.258, 2.622, 2.572], [1.334, 9.729, 11.626], [5.209, 6.432, 13.529], [11.851, 9.919, 4.708], [8.167, 10.289, 0.725], [11.426, 3.468, 0.314], [0.265, 4.491, 1.519], [8.915, 9.039, 7.258], [1.695, 2.615, 6.124], [13.25, 4.147, 10.554], [12.148, 12.277, 10.909], [4.584, 8.652, 13.389], [0.416, 11.047, 1.476], [1.326, 11.626, 6.862], [7.321, 14.448, 3.031], [14.395, 2.484, 4.946], [12.426, 7.02, 14.118], [9.815, 1.897, 6.174], [13.663, 11.847, 9.207], [6.452, 8.407, 2.862], [4.053, 8.002, 9.931], [12.453, 2.528, 2.186], [0.198, 1.373, 9.231], [13.049, 3.871, 6.461], [2.08, 11.989, 9.087], [0.659, 13.098, 12.577], [7.399, 6.7, 14.438], [6.605, 11.666, 4.524], [2.87, 3.841, 13.105], [10.474, 3.338, 11.643], [6.206, 3.029, 8.092], [0.772, 2.141, 13.098], [8.072, 3.216, 14.54], [1.662, 0.721, 7.561], [4.749, 12.861, 5.42], [0.039, 8.314, 5.539], [0.349, 11.917, 3.647], [0.166, 7.136, 9.705], [7.651, 11.826, 7.529], [6.401, 13.618, 1.025], [7.451, 12.541, 9.815], [3.791, 3.079, 11.075], [12.878, 10.149, 1.222], [10.371, 12.915, 13.947], [2.598, 13.964, 1.243], [4.462, 6.274, 6.594], [3.276, 8.917, 0.735], [11.004, 0.383, 4.796], [13.333, 0.69, 13.101], [6.836, 6.271, 6.846], [4.347, 14.545, 13.022], [8.972, 8.056, 11.932], [3.868, 5.92, 8.83], [6.204, 6.095, 3.216], [4.411, 12.537, 1.66], [7.87, 3.314, 9.783], [2.233, 0.573, 3.15], [12.656, 0.731, 8.43], [7.31, 4.042, 6.267], [8.629, 5.072, 13.149]]}}, "run_times": ["melt and quench on a learned NEP in LAMMPS, and an anneal on PET-MAD-S 1.6, 6 runs (97 to 104 atoms): 907 to 1,005 s each on 4 vCPUs (AMD EPYC).", "r²SCAN+rVV10 relaxation in VASP, 6 runs (97 to 104 atoms): 806 to 1,634 s each on 16 vCPUs (AMD EPYC, Intel Xeon).", "r²SCAN response to a field in VASP, 2 runs (98 to 104 atoms): 1,649 to 3,476 s each on 16 vCPUs (AMD EPYC).", "r²SCAN+rVV10 force constants in VASP, 2 runs (98 to 104 atoms): 487 to 820 s each on 16 vCPUs (AMD EPYC, Intel Xeon).", "r²SCAN+rVV10 elastic constants in VASP, 6 runs (97 to 104 atoms): 788 to 1,791 s each on 16 vCPUs (AMD EPYC, Intel Xeon).", "HSE06 levels in VASP, 4 runs (97 to 104 atoms): 177 to 263 s each on 16 vCPUs (AMD EPYC, Intel Xeon).", "r²SCAN optical spectrum in VASP, 4 runs (97 to 104 atoms): 465 to 889 s each on 16 vCPUs (AMD EPYC, Intel Xeon).", "r²SCAN response to a field in VASP, with no result, 2 runs: 96 to 132 s each on 16 vCPUs (AMD EPYC)."]}